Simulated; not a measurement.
{"formula": "La6PtSn2", "space_group": "P-62m", "property": "magnetic moments under pressure", "method": {"name": "r²SCAN, from cells of slightly less and more volume with the shape and atoms relaxed, at 0 K", "program": "dft", "known_error": "In our tests of r²SCAN on three strongly magnetic metals, the net moment's fall with pressure was within 12% of the measured one in two of them, but three times too small in YFe₂, and in 29 crystals whose d ln m/d ln V was 1 or more, another meta-GGA found no magnetic order in half, and typically differed by a factor of two in the rest."}, "notes": ["The values leave out spin–orbit coupling.", "The remaining notes are on the crystal's structure and ground state.", "r²SCAN can give a metal moments that are too large, or that the real one lacks, and can choose the wrong order."], "caution": "The crystal's structure or ground state is in some doubt; see the notes after the results.", "values": {"log_moment_slope_with_log_volume": 1.67, "hydrostatic_bulk_modulus_GPa": 48.3}, "structure": {"cell": {"a": 8.725, "c": 4.403}, "sites": [["La", "3f", 0.4105, 0, 0], ["La", "3g", 0.7588, 0, 0.5], ["Pt", "1a", 0, 0, 0], ["Sn", "2d", "1/3", "2/3", 0.5]], "relaxed_in": "r²SCAN", "starting_structure": "a calculated one from the Alexandria database"}, "ground_state": {"method": "r²SCAN", "program": "dft", "energy_above_hull_meV_per_atom": 32, "magnetic_order": "antiferromagnetic", "kind_of_order_is_decided_in_this_method": false}, "notes_on_the_results": {"notes": ["With 2% less and more volume (steps of 0.02 in ln V), and the shape and atoms relaxed, in the same magnetic order, the pressure changes by +1.00 and −0.93 GPa, which is a bulk modulus of 48.3 GPa. Each 1% of volume changes a by 0.32% and c by 0.35%.", "The integral of the spin density's size, which is 0.36 μB per atom, changes by −3.52% when squeezed and by +3.17% when stretched, so d ln m/d ln V is 1.67.", "The remaining notes are on the crystal's structure and ground state.", "The magnetic order is undecided, since the lowest states are too close to rank with confidence.", "In its magnetic order, a distortion shifts atoms by up to 0.02 Å, which is averaged out in the structure that is given."]}, "run_times": {"this_property": ["r²SCAN relaxation in a fixed cell, 9 runs (18 atoms, 180 k-points, spin-polarised): from 2.7 min (2 steps) to 5.5 min (3 steps) on 16 vCPUs (AMD EPYC), summing to 34 min."]}}